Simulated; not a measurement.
{"formula": "KNaS", "space_group": "Pnma", "property": "point defect", "of": {"defect": "K on Na's site"}, "method": {"name": "r²SCAN supercell at one k-point, searched from several starting structures in PBEsol, corrected for its size, and set against HSE06's band edges", "program": "VASP 6.6.1, with our DFT code for the band edges and the permittivity, and pydefect 0.10.1 for the correction"}, "notes": ["Charges from +2 to −2 were calculated, in a supercell of 48 atoms whose images lie 11.4 Å apart. There, at one mean-value k-point, away from Γ, VASP relaxed 17 defect structures with PBEsol, and then, with r²SCAN, the best at each charge that the defect held. A relaxation stops, often at its first step in the second functional, once it is predicted to gain under 4 meV more in the first or 8 meV in the second, and that gain is counted. One that runs out of steps may have up to 50 meV left. The size correction (after Kumagai and Oba) uses a static permittivity of 7.4 to 8.1 by axis.", "Aligned by the mean electrostatic potential, HSE06's valence-band top lies 0.43 eV below r²SCAN's, and its conduction-band bottom 0.04 eV below r²SCAN's, whose gap is 3.23 eV with the supercell's settings. Unless it is said below, a deep level stays put while those edges move, so its depth changes by that edge's shift.", "An electron that might trap itself beside it wasn't sought. Only the nearest neighbours are listed, so longer bonds may be left out. HSE06 often makes so wide a gap too narrow, by a few tenths of an eV or, in the widest, by over 2 eV, so levels may lie further from one edge or both than is given, and one just inside the true gap may be missed. The edges' error also passes into the formation energies of charged states, and of those with a shallow or localised carrier.", "The remaining notes are on the crystal's structure and ground state.", "The gap in r²SCAN is typically 20 to 30% too narrow, by our tests."], "caution": "Some of these results are doubtful; see the notes after them.", "structure": {"cell": {"a": 7.783, "b": 4.632, "c": 8.297}, "sites": [["K", "4c", 0.0121, 0.25, 0.1845], ["Na", "4c", 0.146, 0.25, 0.5757], ["S", "4c", 0.282, 0.25, 0.8953]], "relaxed_in": "r²SCAN", "starting_structure": "a calculated one from the Materials Project"}, "values": {"host_band_gap_eV": 3.62, "stable_charges": [0], "transition_levels": [], "formation_energy_with_fermi_level_at_valence_band_top_eV": {"0": 0.34}, "formation_energy_with_fermi_level_in_mid_gap_eV": 0.34, "growth_for_these_energies": {"favours_the_defect": "most", "chemical_potentials_from_elements_at_0_K_eV": {"K": 0.0, "Na": -0.1}, "in_equilibrium_with": ["solid K₂S from the Materials Project"]}, "opposite_growth": {"chemical_potentials_from_elements_at_0_K_eV": {"K": -0.07, "Na": 0.0}, "in_equilibrium_with": ["solid Na₂S from the Materials Project"], "adds_to_formation_energy_eV": 0.16}}, "ground_state": {"method": "r²SCAN", "program": "our DFT code", "energy_above_hull_meV_per_atom": 0, "magnetic_order": "none"}, "notes_on_the_results": {"notes": ["At a charge of 0, it has 4 S at 2.98 to 3.04 Å, 6 K at 3.34 to 3.61 Å and 2 Na at 3.60 Å, where Na had 4 S at 2.81 to 2.86 Å, 6 K at 3.29 to 3.64 Å and 2 Na at 3.48 Å. At a charge of +1 the defect has the localised hole. It is shared by two S, which close from 4.33 to 3.89 Å and hold 44% and 38% of its orbital.", "The following capture's numbers are only for information, and aren't settled, since the energy of one of its two charges isn't. At a charge of +1 the defect can capture an electron from the conduction-band bottom, which frees 3.25 eV. The atoms then move, by 3.0 amu^½ Å in mass-weighted distance, and give 0.66 eV to phonons, so the emission peaks at 2.59 eV. Of that relaxation, 0.30 eV is the correction for the cell's size, mostly for the ions' polarisation beyond it. The motion and its forces are only those within the cell. By the forces that set off that motion, the phonons' mean energy is 22 meV, and so the Huang–Rhys factor is 29. That makes the band 0.29 eV wide at half its height in the cold, and 0.45 eV at 300 K. The two states' parabolas cross 2.5 eV up, which is the classical barrier to capture without light. Any error in HSE06's gap passes into these energies.", "A hole traps itself beside it by 0.36 eV, and in the perfect crystal by 0.27 eV, so the defect hardly binds it, and the energy and levels at a charge of +1 aren't counted.", "These numbers aren't settled, and are only for information. With the Fermi level at the valence-band top, the formation energy came out at 1.67 eV at a charge of +2 and −0.03 eV at +1. A localised carrier's energy is from an orbital of the distorted cell without it, and moves with its band edge from r²SCAN to HSE06. Counted from the valence-band top, the runs put the level (+1/0) at 0.36 eV."], "on_the_method": {"known_error": "This sort of defect wasn't checked systematically, but donors' levels deeper than 0.1 eV were 0.4 eV from measured ones on average, and anion vacancies' 0.6 eV; formation energies were 0.5 eV off for Schottky and Frenkel pairs, nearly all in halides, and a like calculation of neutral oxygen vacancies was 0.8 eV off."}}, "run_times": {"this_property": ["Our DFT code, r²SCAN single point (12 atoms, 45 k-points): 6 s on 4 vCPUs (Intel Xeon Platinum 8488C).", "Our DFT code, HSE06 single point (12 atoms, 16 k-points): 25 s on 16 vCPUs (Intel Xeon).", "Our DFT code, r²SCAN single point with band energies (12 atoms, 72 k-points, bands at 4 k-points): 12 s on 4 vCPUs (Intel Xeon).", "Our DFT code, r²SCAN DFPT Γ-point phonons, permittivity and Born charges with their ground state (12 atoms, 45 k-points, further k-points of its own for the field's response): 42 s on 4 vCPUs (AMD EPYC 9R45).", "pydefect, finite-size charge corrections, 18 runs: 2 to 3 s each on 4 vCPUs, summing to 45 s.", "Its runs, timed or not, include those on the perfect crystal, and any on an element, but not those behind its hull of competing phases."]}}